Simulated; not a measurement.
{"material": "amorphous C₆₀H₄₀ at 2.391 g/cm³", "nominal_atomic_percent": {"C": 60.0, "H": 40.0}, "how_its_cells_were_made": "Learned potentials (NEPs) cooled 6 melts of about 140 atoms (starting temperature 4000 K) at 8.8 to 140 K/ps, at the stated density. Of several coolings of each, the amorphous one of lowest energy was annealed by the learned potential PET-MAD. The amorphous ones were 6 from NEP89. VASP, in r²SCAN+rVV10 without spin, then relaxed each glass's atoms at 0 K. Springs hindered gas molecules from forming while it was hot. The density is an input. So fast a quench leaves far more dangling bonds than a real film has, and the composition may really crystallise or unmix.", "cell": "Number 2 of 6. One cell's values scatter about the glass's.", "atoms_in_the_cell": {"C": 84, "H": 56}, "structure": {"method": "A learned potential's quench, last relaxed in r²SCAN+rVV10 by our DFT code.", "cubic_cell_side_angstrom": 9.045, "positions_angstrom": {"C": [[8.63, 6.25, 0.53], [8.63, 7.16, 2.76], [5.61, 6.67, 6.96], [3.06, 6.32, 8.07], [1.44, 8.5, 7.09], [6.18, 4.1, 2.52], [7.64, 8.02, 6.33], [6.92, 6.3, 4.7], [4.07, 5.28, 8.16], [4.41, 7.26, 6.21], [2.49, 4.07, 3.26], [7.4, 8.38, 1.02], [8.59, 7.59, 1.32], [7.8, 7.48, 3.93], [0.49, 0.9, 0.93], [3.35, 7.34, 4.02], [3.48, 0.36, 5.46], [2.47, 3.51, 7.84], [4.64, 7.09, 4.71], [1.5, 4.79, 0.8], [1.55, 1.86, 6.1], [1.27, 3.76, 8.77], [4.05, 2.36, 2.74], [8.47, 3.0, 3.77], [3.44, 2.39, 1.41], [6.57, 9.0, 5.96], [3.8, 3.91, 8.56], [2.53, 8.33, 4.9], [5.44, 1.26, 0.51], [0.28, 0.09, 5.01], [0.75, 5.63, 4.3], [2.62, 4.59, 1.77], [5.67, 1.45, 4.23], [8.17, 8.56, 7.68], [8.37, 3.32, 7.18], [4.4, 7.25, 1.65], [0.36, 1.17, 2.4], [1.82, 6.08, 8.93], [1.93, 7.49, 6.03], [2.42, 2.15, 7.22], [8.56, 2.34, 2.64], [5.22, 5.4, 7.49], [0.21, 5.9, 6.84], [1.42, 8.9, 4.09], [5.85, 0.19, 8.44], [0.46, 8.01, 8.17], [0.59, 6.13, 2.84], [5.21, 1.56, 2.93], [3.0, 1.76, 5.84], [5.44, 5.35, 2.93], [1.6, 1.04, 3.22], [6.28, 3.79, 1.21], [7.79, 2.01, 6.81], [5.97, 4.24, 7.44], [7.82, 5.61, 6.77], [9.04, 3.52, 8.49], [3.65, 3.81, 1.0], [3.59, 7.95, 2.68], [0.26, 5.27, 1.53], [3.95, 1.33, 0.51], [7.15, 8.67, 8.78], [5.53, 5.89, 4.35], [6.95, 6.66, 6.25], [0.5, 6.5, 8.31], [5.82, 0.88, 1.89], [5.6, 6.42, 1.91], [3.81, 2.87, 5.14], [8.65, 7.84, 5.21], [6.42, 0.34, 4.57], [6.97, 8.63, 3.53], [3.04, 6.6, 6.56], [3.47, 3.1, 3.69], [0.76, 0.6, 6.32], [5.62, 0.25, 6.92], [0.66, 8.49, 0.61], [7.32, 4.37, 7.11], [6.05, 2.64, 0.25], [5.27, 2.5, 5.17], [4.28, 8.78, 6.55], [8.69, 0.91, 7.26], [5.18, 3.2, 8.14], [0.67, 6.73, 5.57], [1.82, 4.65, 4.29], [6.74, 8.96, 2.18]], "H": [[6.19, 3.32, 3.23], [8.35, 3.81, 0.22], [5.55, 2.19, 6.15], [4.12, 0.53, 4.63], [3.75, 6.62, 1.07], [4.59, 4.14, 1.35], [7.61, 2.01, 5.75], [3.47, 7.26, 8.46], [8.63, 1.3, 0.52], [2.64, 8.16, 2.22], [0.08, 2.79, 4.58], [5.24, 7.93, 4.42], [4.71, 8.01, 0.95], [3.67, 1.51, 8.55], [1.75, 1.94, 3.79], [2.8, 6.42, 3.95], [1.97, 6.77, 0.7], [3.72, 8.85, 7.47], [7.89, 2.59, 1.84], [7.76, 3.79, 3.91], [1.56, 6.58, 2.59], [1.05, 2.67, 5.63], [2.35, 4.22, 7.02], [3.52, 0.37, 0.78], [0.16, 1.33, 8.1], [4.42, 4.98, 2.9], [7.03, 2.42, 8.88], [2.29, 8.85, 7.65], [5.12, 8.47, 8.71], [5.86, 3.39, 4.95], [6.83, 1.92, 7.27], [4.04, 8.91, 2.87], [1.3, 1.46, 0.49], [4.93, 2.34, 7.53], [8.63, 0.81, 4.6], [6.47, 6.96, 2.21], [3.73, 3.79, 5.7], [6.31, 4.65, 0.56], [8.65, 4.47, 1.82], [2.45, 0.9, 2.6], [3.01, 5.65, 6.01], [5.29, 5.06, 5.02], [1.09, 8.12, 3.42], [2.3, 1.38, 7.95], [0.8, 5.0, 6.79], [7.62, 5.95, 0.26], [8.94, 5.02, 4.57], [5.81, 7.25, 7.85], [2.03, 4.2, 5.25], [0.04, 3.59, 6.42], [3.0, 5.58, 1.96], [1.67, 8.24, 0.91], [8.76, 0.37, 2.74], [5.84, 6.03, 0.94], [2.36, 2.29, 1.5], [7.53, 5.43, 4.54]]}}, "density": {"method": "It's an input.", "g_per_cm3": 2.39}, "pressure": {"method": "The static pressure at that density, in r²SCAN+rVV10 by our DFT code.", "known_error": "It was within 1.5 GPa of VASP's in 19 films. It depends on the quench, and isn't a prediction of a deposited film's stress.", "caution": "Some of these results are doubtful; see the notes after them.", "gpa": 20.3, "notes_on_the_results": {"caution": ["At this density the quenched network is strongly compressed, so the values below aren't those of a film that is free of stress."]}}, "thermal_conductivity": {"method": "Calculated by the harmonic theory of Allen and Feldman, in r²SCAN+rVV10 without spin, by our plane-wave PAW DFT code. That relaxed the cell's atoms again at its volume, to 0.003 eV/Å, and found its force constants by perturbation theory, at 500 eV and the k-point (¼, ¼, ¼). They were interpolated to 4×4×4 wavevectors. The long-ranged forces of the Born charges are left out in this cell, where the filled and empty levels at that k-point, which may be a defect's, lie within 0.5 eV, and the levels there are smeared by 0.05 eV. A mode's diffusivity sums its couplings to the others by the heat flux, and we gave that sum's delta function a Gaussian's standard deviation of 2.7 meV, which is four spacings of the lower half of the modes. The modes have Bose–Einstein statistics, and the structure is frozen at every temperature. Anharmonicity, the long free paths of sound waves, any electrons' heat and a film's interfaces are left out.", "known_error": "It failed its check, and can read far too low. For 17 films of silicon nitride, silicon and carbon at room temperature, it gave a median 0.7 of the measured value, and 0.4 to 1.0 for eight in ten. It told them apart no better than one constant does. Hydrogenated silicon came out at a third of the measured value, and a bulk diamond-like carbon at under a tenth. Three carbon films read 0.8 to 1.5 at room temperature, and 0.4 to 0.9 at 100 K.", "cautions": ["Some of these results are doubtful; see the notes after them."], "at_300_k_w_per_m_k": 1.52, "along_x_y_and_z_at_300_k_w_per_m_k": [1.52, 1.4, 1.63], "by_temperature_w_per_m_k": {"100 K": 0.39, "150 K": 0.705, "200 K": 1.01, "250 K": 1.28, "300 K": 1.52, "400 K": 1.89, "500 K": 2.15, "600 K": 2.33}, "notes_on_the_results": {"cautions": ["In this cell, halving or doubling the Gaussian changes the value at 100 K by 31%."]}}, "run_times": ["r²SCAN+rVV10 relaxation, perturbation theory and Allen–Feldman sums in our DFT code (140 atoms): 490 s on 16 vCPUs (AMD EPYC)."]}